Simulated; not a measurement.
{"formula": "Cs2SnI6", "space_group": "Fm-3m", "property": "an insulator's quasiparticle gap, as photoemission measures it", "method": {"name": "a repeat of G₀W₀, starting from the crystal as relaxed in r²SCAN+rVV10", "program": "VASP 6.6.1", "settings": {"start": "r²SCAN"}, "as_run": ["G₀W₀ was repeated only on a coarser k-mesh and with the smaller bases, with no estimate of the repeat's own error. The corrections for finer meshes and for the largest basis are our DFT code's in both results, and are unchecked."], "by_quantity": ["band gap, least direct gap: G₀W₀ from r²SCAN"], "the_first_calculation_in_general": "One step of many-body perturbation theory corrects a starting functional's band edges for screened exchange and correlation. Excitons, phonons and spin–orbit coupling, which usually lower absorption edges, are left out. Started from r²SCAN it averaged 0.1 eV above 24 simple solids' measured gaps, and started from HSE06 0.3, scattering by 0.2. From r²SCAN, shallow filled d levels left gaps too narrow, by 1.4 eV in CuCl and 0.5 in ZnO, probably partly because our basis is incomplete. Our DFT code calculates the quasiparticle levels. Our own scripts extrapolate them in plane waves and k-points, interpolate the corrections onto the crystal's denser bands, and for heavy atoms may estimate spin–orbit coupling from its effect in r²SCAN."}, "notes": ["VASP repeated G₀W₀ from r²SCAN on the ground state's structure, with its own PAW files, on 1 k-point. VASP also repeated the runs that extrapolate the basis, up to a cutoff of 165 eV in the screening, on a coarse mesh. The corrections for finer meshes and higher cutoffs are our DFT code's."], "caution": "Some of these results are doubtful; see the notes after them.", "structure": {"cell": {"a": 11.613}, "sites": [["Cs", "8c", 0.25, 0.25, 0.25], ["Sn", "4a", 0, 0, 0], ["I", "24e", 0.2474, 0, 0]], "relaxed_in": "r²SCAN+rVV10", "starting_structure": "a measured one from the Crystallography Open Database"}, "values": {"band_gap_by_G₀W₀_from_r²SCAN_in_eV": 1.66, "least_direct_gap_by_G₀W₀_from_r²SCAN_in_eV": 1.66, "excess_of_the_least_direct_gap_over_the_band_gap_by_G₀W₀_from_r²SCAN_in_eV": 0}, "notes_on_the_results": {"notes": ["Band gap by G₀W₀: 1.66 eV with VASP's runs in place of those of our DFT code, against 1.55 from our DFT code alone.", "G₀W₀ was repeated only on a coarser k-mesh and with the smaller bases, with no estimate of the repeat's own error. The corrections for finer meshes and for the largest basis are our DFT code's in both results, and are unchecked."]}, "run_times": {"this_calculation": ["VASP, G₀W₀@r²SCAN quasiparticle energies with their ground state, 2 runs (9 atoms, 1 k-point): 4.8 min (1,056 bands, 105 eV screening cutoff) and 5.1 min (992 bands, 100 eV screening cutoff) on 16 vCPUs (Intel Xeon).", "VASP, G₀W₀@r²SCAN quasiparticle energies with their ground state (9 atoms, 1 k-point, 1,980 bands, 165 eV screening cutoff): 7.8 min on 60 vCPUs (AMD EPYC).", "Together these used 10 vCPU-hours."]}}